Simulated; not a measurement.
{"formula": "BaRu2As2", "space_group": "I4/mmm", "property": "relaxed structure and formation energy", "method": {"name": "r²SCAN", "program": "dft", "known_error": "On compounds other than oxides and halides in our tests, it missed measured formation enthalpies by 0.06 eV per atom and volumes by 1.6% on average. Its competing phases and elements may have used any of our builds. Put on one zero, their energies agreed within 0.13 meV per atom in nine of ten, but about one magnetic run in fifty ended in another state."}, "notes": ["A learned potential took the relaxation's first steps, and DFT finished it. No distortion of lower symmetry was looked for, except any that an order of spins or orbitals brings, so the crystal may be unstable against one.", "The hull is built from a list of measured and predicted phases of these elements, in the same method. Most of those were relaxed by a learned potential and then loosely by DFT, which in a few left the potential's cell as it was.", "In our tests the cohesive energies of 22 transition metals missed by 0.4 eV per atom on average, and a compound carries its elements' errors in proportion.", "The states at the Fermi level are averaged over about 0.1 eV.", "The formation energy is relative to bcc Ba, hcp Ru and black As (not its usual form).", "Our list of phases has no other structure of this formula, so none was compared."], "values": {"formation_energy_eV_per_atom": -0.813, "energy_above_hull_meV_per_atom": 0, "cohesive_energy_eV_per_atom": 4.89, "band_gap_eV": 0.0, "states_at_fermi_level_per_eV_per_atom": 0.34, "unenhanced_sommerfeld_coefficient_mJ_per_K2_per_mol_of_atoms": 0.8, "density_g_per_cm3": 7.56, "volume_Å3_per_atom": 21.48, "magnetic_order": "none", "dimensions_of_bonding": 3, "is_polar": false, "nearest_neighbours_Å": {"Ru–As": 2.42, "Ba–As": 3.49}, "neighbours": {"Ba": "8 As at 3.49 Å [BaAs₈ cube]", "Ru": "4 As at 2.42 Å and 4 Ru at 2.94 Å [RuAs₄ tetrahedron, angles 105 to 119°]", "As": "4 Ru at 2.42 Å and 4 Ba at 3.49 Å"}, "shortest_distances_of_other_pairs_Å": {"Ba–Ru": 3.73}, "lowest_mixture_of_other_formulas": [{"formula": "BaAs", "space_group": "P-62m", "share_of_atoms": 0.4, "formation_energy_eV_per_atom": -1.3, "structure_is_by_analogy": true}, {"formula": "RuAs2", "space_group": "Pnnm", "share_of_atoms": 0.3, "formation_energy_eV_per_atom": -0.451, "structure_is_from": "the Materials Project"}, {"formula": "Ru", "share_of_atoms": 0.3}], "energy_above_that_mixture_meV_per_atom": -157}, "measured": ["Measurements find no magnetic order, down to 1.8 K (quoted by Guo et al., arXiv:1604.07958, 2016).", "The measured Debye temperature is 271 K, from the low-temperature heat capacity, on a polycrystal (Nath et al., arXiv:0901.4582, 2009).", "The measured heat capacity is about 24 J/(K·mol of atoms), at room temperature, by calorimetry (Nath et al., arXiv:0901.4582, 2009).", "The measured Sommerfeld coefficient is 4.9 mJ/K² per mole of formula units, below 8 K, from the heat capacity, on a polycrystal (Nath et al., arXiv:0901.4582, 2009).", "Measured: Sommerfeld coefficient 0.98 mJ/(K² mol of atoms) (below 8 K, from the heat capacity, on a polycrystal).", "Measured: band gap 0 eV (metallic, no gap)."], "structure": {"cell": {"a": 4.163, "c": 12.396}, "sites": [["Ba", "2a", 0, 0, 0], ["Ru", "4d", 0, 0.5, 0.25], ["As", "4e", 0, 0, 0.349]], "relaxed_in": "r²SCAN", "before_relaxation": {"source": "a calculated one from the Materials Project", "space_group": "I4/mmm", "cell": {"a": 4.171, "c": 12.425}, "sites": [["Ba", "2a", 0, 0, 0], ["Ru", "4d", 0, 0.5, 0.25], ["As", "4e", 0, 0, 0.3486]]}}, "notes_on_the_results": {"notes": ["Through its 8 As, Ba shares faces with 4 Ba, edges with 4 Ba and 8 Ru, and corners with 16 Ru. Through its 4 As, Ru shares edges with 4 Ba and 4 Ru, and corners with 8 Ba and 4 Ru (Ru–As–Ru 119°).", "The relaxed crystal is itself among the listed phases, one from the Materials Project, and the Materials Project or the COD lists a sample in its space group.", "No lower state came from starting with parallel spins."]}, "run_times": {"relaxation_and_ground_state": ["r²SCAN single point, 5 runs (5 atoms): from 6 s (288 k-points, light settings) to 17 s (800 k-points) on 4 vCPUs (AMD EPYC), summing to 55 s.", "r²SCAN relaxation (5 atoms, 400 k-points, 5 steps): 15 s on 4 vCPUs (AMD EPYC).", "r²SCAN single point with band energies (5 atoms, 400 k-points, bands at 184 k-points): 28 s on 4 vCPUs (AMD EPYC).", "Together these used 6.5 vCPU-minutes."]}}